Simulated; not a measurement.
{"material": "Hf0.5Zr0.5O2 with Mg on 6.25% of the cation sites and compensating vacancies on 3.12% of the O sites, as a (001) film at -2% biaxial strain", "series": ["Hf0.5Zr0.5O2 with n Mg on cation sites and n anion vacancies, in a cell of 32 formula units, as a (001) film at -2% strain: the number n changes", "Hf0.5Zr0.5O2 with 2 X on cation sites and 2 anion vacancies, in a cell of 32 formula units, as a (001) film at -2% strain: the element X changes", "Hf0.5Zr0.5O2 with 2 Mg on cation sites and 2 anion vacancies, in a cell of 32 formula units, as a (001) film: the strain changes", "Fluorite oxides with 2 Mg on cation sites and 2 anion vacancies, in a cell of 32 formula units, as a (001) film at -2% strain: the host changes"], "method": "Plane-wave PAW DFT in our DFT code, with static nuclei, in a neutral periodic cell of 32 formula units, Hf15Zr15Mg2O62. Structures were searched with the learned potential PET-MAD, which also proposed the steps, and relaxed on r²SCAN+rVV10's forces at the k-point (¼, ¼, ¼). Values in r²SCAN, PBEsol and LDA are each relaxed again in that functional, on its own lattice, and HSE06's are single points on the r²SCAN+rVV10 structures. Energies, gaps and charges are taken on four k-points that include Γ, after a search for lower electronic states, which also tries spin in the main method, and in the others if the gap is narrow. A gap is between the last filled and the first empty level there, a defect's included. The smooth cutoff is centred at 570 eV, or 510 eV in HSE06. The film is a bulk cell with no surfaces, whose plane is held at this strain from the same composition's stress-free polar phase (positive is tensile). It can stretch and shear out of that plane. The polar phase's long axis is a, its polar and spacer layers alternate along b, and its polar axis is c. Space groups are those of the pure oxides. Each phase was tested for a plateau by relaxing its atoms further, towards 0.001 eV/Å, and then its cell if they moved, and any fall of over 0.5 meV per formula unit was kept. The cations are in one fixed quasi-random arrangement. VASP 6.6.1 repeated the r²SCAN+rVV10 points at (¼, ¼, ¼) and 600 eV. Coordinations are Hoppe's effective ones, with their weighted bond lengths. PET-MAD tried each compensating vacancy or guest anion on each site in turn, separately in each stress-free phase. With several such vacancies that reaches only a few of their arrangements, so a phase's lowest one may lie several to tens of meV per formula unit under the one that is given. The search for the tetragonal phase leans against forms in which Hf and Zr lose their eighth bond, and of two searches for a sevenfold phase, one that keeps it whole is preferred to one that half collapses. Each rival phase is clamped to the same plane, in the lowest of the orientations that fit it best. The polar phase has the film's named orientation, and is listed again in its own lowest one, which is the fair match for its rivals. Lattices are in the first one's axes. The orientations that are tried follow the pure phase's shape and symmetry, so with dopants or vacancies an untried one can lie lower. The other methods keep the main one's orientations, which needn't be their lowest, as the functionals differ in how far they favour a denser one. A phase that wasn't found may last in an orientation that fits less well. Two cells' levels are lined up by the mean electrostatic potential at their O atoms. There is no vibrational, surface or interface energy.", "known_errors": ["The checks against measurements give mean differences, for r²SCAN+rVV10 unless another method is named. Our marks were set beforehand. A value's is in brackets, and changes between compositions or stresses have to be within 50% of their size, with 80% going the right way.", "The polar phase's lattice constants, against measured ones of HfO2 with Ce, Y or Zr and of ZrO2: 0.6% off on 16 values (mark 1%). This met our marks.", "The HSE06 gap, against a film of Hf0.5Zr0.5O2: 6% too high on 1 value (mark 10%). This met our marks.", "The tetragonal phase's energy over the monoclinic's at 0 K, against the heats of that change in hot HfO2 and ZrO2: 28% too high on 2 values (mark 30%); the change is 98% off. This missed our marks.", "Whether the dopants with which one lab found a high remanent polarisation (Y, La, Sr, Ba, Nd, Sm and Er) favour polar over monoclinic HfO2, at 6.25%, more than those with a low one (Al, Ga, In, Mg, Co and Ni): 42 of 42 pairs go the right way. This met our marks. The order within either group wasn't tested.", "Which way HfO2's phases move with more Y, Sr, Ba, Mg or Ce, against experiment: 5 of 6 go the right way. This met our marks. The wrong one is Mg's.", "Other dopants weren't checked, nor the effects of vacancies or strain.", "VASP's r²SCAN+rVV10 differs by 6% on 23 energies (of 36 meV per formula unit on average).", "In undoped crystals, on 33 energies (of 47 meV per formula unit on average), the differences from the RPA are 6% for r²SCAN+rVV10, 33% for r²SCAN, 13% for PBEsol, 35% for LDA and 50% for HSE06.", "A doped cell's stress-free phases are searched twice, the second time harder. So a lower form may remain.", "Another quasi-random arrangement of the dopants changed 84 energies between phases by 24% on average, and 28 meV per formula unit at most."], "energy_over_the_polar_phase_meV_per_formula_unit": {"monoclinic (P2₁/c)": {"r²SCAN+rVV10": -29.1, "r²SCAN": -44.1, "PBEsol": -42.9, "LDA": -29.3, "HSE06": -52.3, "r²SCAN+rVV10 in VASP": -28.1, "methods_agree_on_the_sign": "yes"}, "antipolar orthorhombic (Pbca)": {"r²SCAN+rVV10": -44.9, "r²SCAN": -40.7, "PBEsol": -41.4, "LDA": -44.6, "HSE06": -41.8, "r²SCAN+rVV10 in VASP": -44.4, "methods_agree_on_the_sign": "yes"}, "tetragonal (P4₂/nmc)": {"r²SCAN+rVV10": -8.6, "r²SCAN": -3.8, "PBEsol": -9.8, "LDA": -22.7, "HSE06": -9.7, "r²SCAN+rVV10 in VASP": -7.4, "methods_agree_on_the_sign": "yes"}, "best-oriented polar": {"r²SCAN+rVV10": -25.5, "r²SCAN": -25.1, "PBEsol": -24.5, "LDA": -24.9, "HSE06": -29.0, "r²SCAN+rVV10 in VASP": -24.7, "methods_agree_on_the_sign": "yes"}}, "lowest_of_these": {"r²SCAN+rVV10": "antipolar", "r²SCAN": "monoclinic", "PBEsol": "monoclinic or antipolar (within 2 meV)", "LDA": "antipolar", "HSE06": "monoclinic", "r²SCAN+rVV10 in VASP": "antipolar"}, "changes": {"from": "Hf0.5Zr0.5O2 with Mg on 6.25% of the cation sites and compensating vacancies on 3.12% of the O sites, as a (001) film at 0% biaxial strain", "the monoclinic (P2₁/c) phase's energy over that of the polar phase in the film's named orientation, in meV per formula unit": {"r²SCAN+rVV10": 3.5, "r²SCAN": 2.0, "PBEsol": 5.0, "LDA": 7.4, "HSE06": 3.2, "methods_agree_on_the_sign": "too close to tell"}, "the antipolar orthorhombic (Pbca) phase's energy over that of the polar phase in the film's named orientation, in meV per formula unit": {"r²SCAN+rVV10": -33.5, "r²SCAN": -33.2, "PBEsol": -31.8, "LDA": -32.1, "HSE06": -35.7, "methods_agree_on_the_sign": "yes"}, "the tetragonal (P4₂/nmc) phase's energy over that of the polar phase in the film's named orientation, in meV per formula unit": {"r²SCAN+rVV10": -17.7, "r²SCAN": -16.2, "PBEsol": -17.4, "LDA": -20.2, "HSE06": -19.9, "methods_agree_on_the_sign": "yes"}, "the best-oriented polar phase's energy over that of the polar phase in the film's named orientation, in meV per formula unit": {"r²SCAN+rVV10": -25.5, "r²SCAN": -25.1, "PBEsol": -24.5, "LDA": -24.9, "HSE06": -29.0, "methods_agree_on_the_sign": "yes"}, "the polar phase's gap, in eV": {"r²SCAN+rVV10": 0.06, "r²SCAN": 0.04, "PBEsol": 0.04, "LDA": 0.05, "HSE06": 0.07, "methods_agree_on_the_sign": "yes"}, "the polar phase's last filled and first empty levels, in eV": {"HSE06": [0.05, 0.12]}}, "phases": {"polar orthorhombic (Pca2₁)": {"search": "PET-MAD relaxed 17 starts, of which 17 kept this phase, and r²SCAN+rVV10 refined 1.", "r²SCAN+rVV10": {"a_b_c_A": [5.116, 4.944, 5.142], "angles_deg": [90.6, 90.4, 90.0], "volume_per_cation_site_A3": 32.51, "by_element": {"Mg": {"coordination": 5.2, "bond_A": 2.058, "bader_charge_e": 1.76}, "Hf": {"coordination": 6.7, "bond_A": 2.109, "bader_charge_e": 2.72}, "Zr": {"coordination": 6.6, "bond_A": 2.128, "bader_charge_e": 2.68}, "O": {"coordination": 3.4, "bond_A": 2.114, "bader_charge_e": -1.36}}, "mean_anion_shifts_from_fluorite_A": {"tetragonal_along_a": 0.294, "polar_along_c": 0.246, "antipolar_along_c": 0.251}, "mean_stress_in_the_plane_GPa": -9.3, "rms_shift_from_the_pure_phase_A": 0.17}, "r²SCAN": {"a_b_c_A": [5.132, 4.955, 5.154], "angles_deg": [90.6, 90.4, 90.0]}, "PBEsol": {"a_b_c_A": [5.11, 4.939, 5.137], "angles_deg": [90.6, 90.4, 90.0]}, "LDA": {"a_b_c_A": [5.063, 4.902, 5.097], "angles_deg": [90.7, 90.4, 90.0]}, "gap_eV": {"r²SCAN+rVV10": 4.32, "r²SCAN": 4.34, "PBEsol": 3.82, "LDA": 3.85, "HSE06": 5.45}, "lowest_sites_found": [{"what": "anion vacancy", "bonded_sites": ["Hf", "Mg", "Zr"], "nearest_dopant_A": 2.2, "nearest_vacancy_A": 3.0}, {"what": "anion vacancy", "bonded_sites": ["Hf", "Mg", "Zr"], "nearest_dopant_A": 2.0, "nearest_vacancy_A": 3.0}]}, "monoclinic (P2₁/c)": {"search": "PET-MAD relaxed 20 starts, of which 20 kept this phase, and r²SCAN+rVV10 refined 4.", "r²SCAN+rVV10": {"a_b_c_A": [5.116, 4.944, 5.363], "angles_deg": [97.9, 89.8, 90.0], "volume_per_cation_site_A3": 33.59, "by_element": {"Mg": {"coordination": 5.8, "bond_A": 2.087, "bader_charge_e": 1.76}, "Hf": {"coordination": 6.5, "bond_A": 2.102, "bader_charge_e": 2.71}, "Zr": {"coordination": 6.5, "bond_A": 2.115, "bader_charge_e": 2.67}, "O": {"coordination": 3.4, "bond_A": 2.108, "bader_charge_e": -1.36}}, "mean_stress_in_the_plane_GPa": -9.0}, "r²SCAN": {"a_b_c_A": [5.132, 4.955, 5.38], "angles_deg": [98.0, 89.9, 90.0]}, "PBEsol": {"a_b_c_A": [5.11, 4.939, 5.363], "angles_deg": [98.3, 89.9, 90.0]}, "LDA": {"a_b_c_A": [5.063, 4.902, 5.318], "angles_deg": [98.3, 89.8, 90.0]}, "gap_eV": {"r²SCAN+rVV10": 4.27, "r²SCAN": 4.29, "PBEsol": 3.78, "LDA": 3.76, "HSE06": 5.42}, "last_filled_and_first_empty_levels'_shifts_from_the_polar_phase_eV": {"HSE06": [-0.13, -0.15]}, "lowest_sites_found": [{"what": "anion vacancy", "bonded_sites": ["Hf", "Mg", "Zr"], "nearest_dopant_A": 2.0, "nearest_vacancy_A": 6.0}, {"what": "anion vacancy", "bonded_sites": ["Hf", "Mg", "Zr"], "nearest_dopant_A": 2.0, "nearest_vacancy_A": 6.0}]}, "antipolar orthorhombic (Pbca)": {"search": "PET-MAD relaxed 18 starts, of which 18 kept this phase, and r²SCAN+rVV10 refined 1.", "r²SCAN+rVV10": {"a_b_c_A": [5.116, 4.944, 5.221], "angles_deg": [90.4, 89.2, 90.0], "volume_per_cation_site_A3": 33.01, "by_element": {"Mg": {"coordination": 5.7, "bond_A": 2.116, "bader_charge_e": 1.77}, "Hf": {"coordination": 6.7, "bond_A": 2.124, "bader_charge_e": 2.72}, "Zr": {"coordination": 6.6, "bond_A": 2.139, "bader_charge_e": 2.68}, "O": {"coordination": 3.4, "bond_A": 2.13, "bader_charge_e": -1.36}}, "mean_stress_in_the_plane_GPa": -1.6}, "r²SCAN": {"a_b_c_A": [5.132, 4.955, 5.233], "angles_deg": [90.4, 89.3, 90.0]}, "PBEsol": {"a_b_c_A": [5.11, 4.939, 5.215], "angles_deg": [90.4, 89.2, 90.0]}, "LDA": {"a_b_c_A": [5.063, 4.902, 5.173], "angles_deg": [90.3, 89.2, 90.0]}, "gap_eV": {"r²SCAN+rVV10": 4.19, "r²SCAN": 4.22, "PBEsol": 3.73, "LDA": 3.72, "HSE06": 5.32}, "last_filled_and_first_empty_levels'_shifts_from_the_polar_phase_eV": {"HSE06": [-0.08, -0.21]}, "lowest_sites_found": [{"what": "anion vacancy", "bonded_sites": ["Hf", "Mg", "Zr"], "nearest_dopant_A": 2.0, "nearest_vacancy_A": 4.6}, {"what": "anion vacancy", "bonded_sites": ["Mg", "Zr", "Zr"], "nearest_dopant_A": 2.1, "nearest_vacancy_A": 4.6}]}, "tetragonal (P4₂/nmc)": {"search": "PET-MAD relaxed 18 starts, of which 18 kept this phase, and r²SCAN+rVV10 refined 2.", "r²SCAN+rVV10": {"a_b_c_A": [5.116, 4.944, 5.173], "angles_deg": [90.4, 90.4, 90.0], "volume_per_cation_site_A3": 32.71, "by_element": {"Mg": {"coordination": 4.9, "bond_A": 2.043, "bader_charge_e": 1.77}, "Hf": {"coordination": 6.5, "bond_A": 2.12, "bader_charge_e": 2.72}, "Zr": {"coordination": 6.8, "bond_A": 2.149, "bader_charge_e": 2.69}, "O": {"coordination": 3.4, "bond_A": 2.131, "bader_charge_e": -1.37}}, "mean_stress_in_the_plane_GPa": -3.9, "rms_shift_from_the_pure_phase_A": 0.24, "share_of_Hf_and_Zr_with_eight_bonds_of_those_that_vacancies_allow": 0.71}, "r²SCAN": {"a_b_c_A": [5.132, 4.955, 5.193], "angles_deg": [90.6, 90.5, 90.0]}, "PBEsol": {"a_b_c_A": [5.11, 4.939, 5.162], "angles_deg": [90.4, 90.4, 90.0]}, "LDA": {"a_b_c_A": [5.063, 4.902, 5.106], "angles_deg": [90.2, 90.3, 90.0]}, "gap_eV": {"r²SCAN+rVV10": 4.57, "r²SCAN": 4.59, "PBEsol": 4.04, "LDA": 4.02, "HSE06": 5.73}, "last_filled_and_first_empty_levels'_shifts_from_the_polar_phase_eV": {"HSE06": [-0.1, 0.18]}, "lowest_sites_found": [{"what": "anion vacancy", "bonded_sites": ["Hf", "Mg", "Zr", "Zr"], "nearest_dopant_A": 2.1, "nearest_vacancy_A": 5.6}, {"what": "anion vacancy", "bonded_sites": ["Hf", "Hf", "Mg", "Zr"], "nearest_dopant_A": 2.1, "nearest_vacancy_A": 5.6}]}, "best-oriented polar": {"search": "PET-MAD relaxed 18 starts, of which 18 kept this phase, and r²SCAN+rVV10 refined 2.", "r²SCAN+rVV10": {"a_b_c_A": [5.116, 4.944, 5.253], "angles_deg": [89.5, 90.2, 90.0], "volume_per_cation_site_A3": 33.22, "by_element": {"Mg": {"coordination": 5.1, "bond_A": 2.069, "bader_charge_e": 1.76}, "Hf": {"coordination": 6.6, "bond_A": 2.119, "bader_charge_e": 2.72}, "Zr": {"coordination": 6.6, "bond_A": 2.137, "bader_charge_e": 2.68}, "O": {"coordination": 3.4, "bond_A": 2.124, "bader_charge_e": -1.36}}, "mean_stress_in_the_plane_GPa": -2.4}, "r²SCAN": {"a_b_c_A": [5.132, 4.955, 5.268], "angles_deg": [89.4, 90.2, 90.0]}, "PBEsol": {"a_b_c_A": [5.11, 4.939, 5.247], "angles_deg": [89.4, 90.2, 90.0]}, "LDA": {"a_b_c_A": [5.063, 4.902, 5.202], "angles_deg": [89.4, 90.2, 90.0]}, "gap_eV": {"r²SCAN+rVV10": 4.24, "r²SCAN": 4.29, "PBEsol": 3.78, "LDA": 3.78, "HSE06": 5.37}, "last_filled_and_first_empty_levels'_shifts_from_the_polar_phase_eV": {"HSE06": [-0.08, -0.16]}}, "non-polar orthorhombic (Pbcn)": {"not_found": "It wasn't found without stress, so it wasn't tried as a film."}}, "r²SCAN+rVV10_structure_of_the_polar_phase": {"cell_A": [[10.231, 0.0, 0.0], [0.0, 9.889, 0.0], [-0.067, -0.112, 10.283]], "fractional_positions": {"Mg": "0.0166 0.0351 0.9871; 0.2368 0.4916 0.2686", "Hf": "0.0176 0.0117 0.4898; 0.9840 0.2399 0.7474; 0.0170 0.5038 0.5025; 0.9777 0.7235 0.2622; 0.2690 0.2425 0.5032; 0.2630 0.7360 0.4896; 0.4843 0.2447 0.2511; 0.4843 0.2405 0.7508; 0.5072 0.5102 0.9993; 0.5160 0.5106 0.5009; 0.4731 0.7334 0.2463; 0.7370 0.0133 0.7453; 0.7696 0.2404 0.9978; 0.7677 0.2396 0.4965; 0.7488 0.7420 0.0176", "Zr": "0.9906 0.2427 0.2439; 0.0173 0.5137 0.0059; 0.9988 0.7454 0.7432; 0.2506 0.0154 0.2535; 0.2291 0.0100 0.7501; 0.2647 0.2426 0.0062; 0.2340 0.5048 0.7475; 0.2561 0.7417 0.9939; 0.5193 0.0088 0.9952; 0.5192 0.0088 0.4977; 0.4807 0.7411 0.7465; 0.7406 0.0114 0.2407; 0.7284 0.5019 0.2535; 0.7377 0.5099 0.7596; 0.7632 0.7432 0.5063", "O": "0.1338 0.1150 0.1256; 0.1249 0.1472 0.3744; 0.1305 0.1447 0.6217; 0.1225 0.1570 0.8710; 0.0690 0.4143 0.1759; 0.1855 0.4099 0.4493; 0.0635 0.4108 0.6827; 0.1861 0.4140 0.9367; 0.1034 0.6879 0.1137; 0.1171 0.6348 0.3742; 0.1338 0.6462 0.6219; 0.1157 0.6346 0.8688; 0.1652 0.8946 0.3935; 0.0723 0.9067 0.6527; 0.1315 0.8905 0.9032; 0.3947 0.1004 0.1265; 0.3736 0.1072 0.3783; 0.3834 0.1015 0.6265; 0.3672 0.1021 0.8773; 0.3114 0.3249 0.1897; 0.4384 0.3371 0.4363; 0.3160 0.3332 0.6851; 0.4342 0.3362 0.9317; 0.3710 0.6066 0.1183; 0.3699 0.6022 0.3735; 0.3797 0.6038 0.6209; 0.3660 0.6050 0.8710; 0.3134 0.8466 0.1651; 0.4214 0.8480 0.4143; 0.3165 0.8420 0.6674; 0.4195 0.8480 0.9185; 0.6356 0.1460 0.1229; 0.6232 0.1446 0.3716; 0.6319 0.1489 0.6232; 0.6208 0.1464 0.8734; 0.5593 0.4122 0.1803; 0.6831 0.4105 0.4334; 0.5653 0.4145 0.6888; 0.6846 0.4173 0.9382; 0.6235 0.6407 0.1305; 0.6147 0.6491 0.3779; 0.6340 0.6435 0.6307; 0.6111 0.6494 0.8819; 0.5839 0.8928 0.1639; 0.6832 0.9086 0.4228; 0.5725 0.9069 0.6729; 0.6963 0.9105 0.9243; 0.8874 0.1105 0.1168; 0.8730 0.1025 0.3685; 0.8819 0.1032 0.6178; 0.8705 0.1064 0.8679; 0.8150 0.3365 0.1804; 0.9338 0.3368 0.4266; 0.8139 0.3404 0.6763; 0.9261 0.3540 0.9185; 0.8682 0.5988 0.1346; 0.8660 0.6010 0.3819; 0.8860 0.6044 0.6326; 0.8702 0.6494 0.8885; 0.8554 0.8554 0.1579; 0.9256 0.8409 0.4245; 0.8258 0.8440 0.6850"}}, "run_times": ["one phase's search with PET-MAD, and its r²SCAN+rVV10 relaxations in our DFT code, 5 runs (94 atoms): 1,218 to 2,500 s each on 4 vCPUs (AMD EPYC).", "one phase's search with PET-MAD, and its r²SCAN+rVV10 relaxations in our DFT code, 5 runs (94 atoms): 1,594 to 3,925 s each on 8 vCPUs (AMD EPYC).", "tighter r²SCAN+rVV10 relaxations of the phases in our DFT code, 6 runs (94 atoms): 58 to 104 s each on 8 vCPUs (AMD EPYC 9755, Intel Xeon).", "one phase's r²SCAN+rVV10 relaxations in our DFT code as a clamped film, with starts and steps from PET-MAD, 5 runs (94 atoms): 177 to 507 s each on 8 vCPUs (AMD EPYC 9755, Intel Xeon).", "r²SCAN+rVV10 single points in our DFT code, with a search for lower electronic states and Bader charges (94 atoms): 1,624 s on 8 vCPUs (AMD EPYC 9755).", "the phases, bands and saddle relaxed again in r²SCAN, in our DFT code, with steps from PET-MAD (94 atoms): 1,228 s on 8 vCPUs (AMD EPYC 9755).", "tighter r²SCAN relaxations of the phases in our DFT code (94 atoms): 369 s on 8 vCPUs (AMD EPYC 9755).", "r²SCAN single points in our DFT code, with a search for lower electronic states (94 atoms): 835 s on 8 vCPUs (AMD EPYC 9755).", "the phases, bands and saddle relaxed again in PBEsol, in our DFT code, with steps from PET-MAD (94 atoms): 858 s on 8 vCPUs (AMD EPYC 9755).", "tighter PBEsol relaxations of the phases in our DFT code (94 atoms): 281 s on 8 vCPUs (AMD EPYC 9755).", "PBEsol single points in our DFT code, with a search for lower electronic states (94 atoms): 174 s on 8 vCPUs (AMD EPYC 9755).", "the phases, bands and saddle relaxed again in LDA, in our DFT code, with steps from PET-MAD (94 atoms): 1,622 s on 8 vCPUs (AMD EPYC 9755).", "tighter LDA relaxations of the phases in our DFT code (94 atoms): 197 s on 8 vCPUs (AMD EPYC 9755).", "LDA single points in our DFT code, with a search for lower electronic states (94 atoms): 175 s on 8 vCPUs (AMD EPYC 9755).", "HSE06 single points in our DFT code, with a search for lower electronic states (94 atoms): 65 s on one H100."]}